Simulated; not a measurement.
{"formula": "Eu2Si5N8", "space_group": "Pmn2_1", "property": "infrared spectrum", "method": {"name": "r²SCAN, from the harmonic vibrations at Γ and the Born charges, with those charges from Berry phases, and with the electronic permittivity in HSE06", "program": "dft", "known_error": "In our tests of r²SCAN on 200 measured infrared and Raman lines of 41 crystals, half of the frequencies were within 1.6% and nine in ten within 7%, soft ones worst, but no intensity was compared with a measurement; none of those tests was on a magnet."}, "notes": ["In our tests HSE06's electronic permittivity was 5% below the measured one in MnO, but 20 and 51% above it in two compounds of Eu.", "By symmetry, the optical modes are 18A2, seen in Raman spectra alone; and 26A1 + 17B1 + 26B2, seen in both Raman and infrared spectra.", "Only a few kinds of bond are examined in naming a mode's motion, so it may also stretch others.", "The lines are at their harmonic, transverse frequencies, and a negative one is imaginary. Stability away from Γ wasn't calculated. Intensities are areas, averaged over directions and for a mole of the formula as it's written. A relative one has the largest as 100, and is null where symmetry forbids the line. Brackets give the direction of the field that is absorbed. Only the main shares of the kinetic energy are given.", "The remaining notes are on the crystal's structure and ground state.", "r²SCAN can make the volume of a compound of divalent Eu 5% too small.", "r²SCAN puts europium's filled 4f states too high, so the real gap may be much wider than r²SCAN's.", "r²SCAN can choose the wrong magnetic order, or give one to a crystal that really has none."], "caution": "Some of these results are doubtful; see the notes after them.", "values": {"infrared_active_lines": 69, "strongest_line_cm-1": 813, "its_intensity_km_per_mol": 2588, "total_intensity_km_per_mol": 18675, "highest_polar_longitudinal_frequency_cm-1": 1165, "lines": [{"frequency_cm-1": -19, "symmetry": "A2", "relative_intensity": null, "raman_active": true, "kinetic_energy": "Eu 66%, N 32%"}, {"frequency_cm-1": 60, "symmetry": "B2 (∥ b)", "relative_intensity": 0, "raman_active": true, "kinetic_energy": "Eu 96%"}, {"frequency_cm-1": 71, "symmetry": "A1 (∥ c)", "relative_intensity": 0, "raman_active": true, "kinetic_energy": "Eu 92%"}, {"frequency_cm-1": 75, "symmetry": "B1 (∥ a)", "relative_intensity": 7, "raman_active": true, "kinetic_energy": "Eu 61%, N 21%, Si 18%"}, {"frequency_cm-1": 85, "symmetry": "A2", "relative_intensity": null, "raman_active": true, "kinetic_energy": "Eu 75%, N 21%"}, {"frequency_cm-1": 88, "symmetry": "A1 (∥ c)", "relative_intensity": 3, "raman_active": true, "kinetic_energy": "Eu 79%"}, {"frequency_cm-1": 89, "symmetry": "B2 (∥ b)", "relative_intensity": 0, "raman_active": true, "kinetic_energy": "Eu 97%"}, {"frequency_cm-1": 103, "symmetry": "B1 (∥ a)", "relative_intensity": 1, "raman_active": true, "kinetic_energy": "Eu 76%"}, {"frequency_cm-1": 105, "symmetry": "A2", "relative_intensity": null, "raman_active": true, "kinetic_energy": "Eu 53%, N 43%"}, {"frequency_cm-1": 110, "symmetry": "A1 (∥ c)", "relative_intensity": 0, "raman_active": true, "kinetic_energy": "Eu 90%"}, {"frequency_cm-1": 113, "symmetry": "B1 (∥ a)", "relative_intensity": 1, "raman_active": true, "kinetic_energy": "N 83%"}, {"frequency_cm-1": 115, "symmetry": "B2 (∥ b)", "relative_intensity": 0, "raman_active": true, "kinetic_energy": "Eu 93%"}, {"frequency_cm-1": 116, "symmetry": "A1 (∥ c)", "relative_intensity": 3, "raman_active": true, "kinetic_energy": "Eu 75%"}, {"frequency_cm-1": 142, "symmetry": "B2 (∥ b)", "relative_intensity": 7, "raman_active": true, "kinetic_energy": "Eu 50%, Si 26%, N 24%"}, {"frequency_cm-1": 184, "symmetry": "B1 (∥ a)", "relative_intensity": 9, "raman_active": true, "kinetic_energy": "N 80%, Si 19%"}, {"frequency_cm-1": 188, "symmetry": "A2", "relative_intensity": null, "raman_active": true, "kinetic_energy": "N 62%, Si 35%"}, {"frequency_cm-1": 208, "symmetry": "A1 (∥ c)", "relative_intensity": 1, "raman_active": true, "kinetic_energy": "Si 49%, N 48%"}, {"frequency_cm-1": 218, "symmetry": "B2 (∥ b)", "relative_intensity": 0, "raman_active": true, "kinetic_energy": "N 68%, Si 29%"}, {"frequency_cm-1": 231, "symmetry": "A2", "relative_intensity": null, "raman_active": true, "kinetic_energy": "N 52%, Si 48%"}, {"frequency_cm-1": 268, "symmetry": "A1 (∥ c)", "relative_intensity": 2, "raman_active": true, "kinetic_energy": "N 70%, Si 27%"}, {"frequency_cm-1": 271, "symmetry": "A2", "relative_intensity": null, "raman_active": true, "kinetic_energy": "Si 52%, N 48%"}, {"frequency_cm-1": 282, "symmetry": "A1 (∥ c)", "relative_intensity": 9, "raman_active": true, "kinetic_energy": "Si 53%, N 47%"}, {"frequency_cm-1": 288, "symmetry": "B1 (∥ a)", "relative_intensity": 0, "raman_active": true, "kinetic_energy": "N 62%, Si 37%"}, {"frequency_cm-1": 308, "symmetry": "B2 (∥ b)", "relative_intensity": 0, "raman_active": true, "kinetic_energy": "N 75%, Si 23%"}, {"frequency_cm-1": 320, "symmetry": "A2", "relative_intensity": null, "raman_active": true, "kinetic_energy": "N 90%"}, {"frequency_cm-1": 331, "symmetry": "B1 (∥ a)", "relative_intensity": 0, "raman_active": true, "kinetic_energy": "Si 64%, N 35%"}, {"frequency_cm-1": 334, "symmetry": "A1 (∥ c)", "relative_intensity": 2, "raman_active": true, "kinetic_energy": "N 54%, Si 46%"}, {"frequency_cm-1": 341, "symmetry": "B1 (∥ a)", "relative_intensity": 1, "raman_active": true, "kinetic_energy": "N 59%, Si 40%"}, {"frequency_cm-1": 350, "symmetry": "A2", "relative_intensity": null, "raman_active": true, "kinetic_energy": "Si 56%, N 43%"}, {"frequency_cm-1": 353, "symmetry": "A1 (∥ c)", "relative_intensity": 0, "raman_active": true, "kinetic_energy": "N 59%, Si 40%"}, {"frequency_cm-1": 360, "symmetry": "B2 (∥ b)", "relative_intensity": 1, "raman_active": true, "kinetic_energy": "N 54%, Si 45%"}, {"frequency_cm-1": 365, "symmetry": "B2 (∥ b)", "relative_intensity": 1, "raman_active": true, "kinetic_energy": "N 72%, Si 27%"}, {"frequency_cm-1": 377, "symmetry": "B1 (∥ a)", "relative_intensity": 2, "raman_active": true, "kinetic_energy": "N 53%, Si 47%"}, {"frequency_cm-1": 385, "symmetry": "B1 (∥ a)", "relative_intensity": 1, "raman_active": true, "kinetic_energy": "N 64%, Si 36%"}, {"frequency_cm-1": 387, "symmetry": "B2 (∥ b)", "relative_intensity": 0, "raman_active": true, "kinetic_energy": "Si 55%, N 45%"}, {"frequency_cm-1": 387, "symmetry": "A2", "relative_intensity": null, "raman_active": true, "kinetic_energy": "N 54%, Si 45%"}, {"frequency_cm-1": 400, "symmetry": "A1 (∥ c)", "relative_intensity": 0, "raman_active": true, "kinetic_energy": "N 54%, Si 46%"}, {"frequency_cm-1": 409, "symmetry": "A1 (∥ c)", "relative_intensity": 0, "raman_active": true, "kinetic_energy": "N 77%, Si 23%"}, {"frequency_cm-1": 418, "symmetry": "A2", "relative_intensity": null, "raman_active": true, "kinetic_energy": "N 57%, Si 42%"}, {"frequency_cm-1": 420, "symmetry": "B2 (∥ b)", "relative_intensity": 4, "raman_active": true, "kinetic_energy": "N 50%, Si 50%"}, {"frequency_cm-1": 452, "symmetry": "B2 (∥ b)", "relative_intensity": 0, "raman_active": true, "kinetic_energy": "Si 76%, N 24%"}, {"frequency_cm-1": 455, "symmetry": "A2", "relative_intensity": null, "raman_active": true, "kinetic_energy": "Si 59%, N 41%"}, {"frequency_cm-1": 461, "symmetry": "B1 (∥ a)", "relative_intensity": 31, "raman_active": true, "kinetic_energy": "N 61%, Si 39%"}, {"frequency_cm-1": 468, "symmetry": "B2 (∥ b)", "relative_intensity": 14, "raman_active": true, "kinetic_energy": "N 61%, Si 38%"}, {"frequency_cm-1": 485, "symmetry": "B2 (∥ b)", "relative_intensity": 14, "raman_active": true, "kinetic_energy": "N 64%, Si 36%"}, {"frequency_cm-1": 494, "symmetry": "A1 (∥ c)", "relative_intensity": 0, "raman_active": true, "kinetic_energy": "N 83%, Si 17%"}, {"frequency_cm-1": 501, "symmetry": "A1 (∥ c)", "relative_intensity": 40, "raman_active": true, "kinetic_energy": "N 71%, Si 29%"}, {"frequency_cm-1": 546, "symmetry": "B2 (∥ b)", "relative_intensity": 0, "raman_active": true, "kinetic_energy": "Si 51%, N 48%"}, {"frequency_cm-1": 560, "symmetry": "B2 (∥ b)", "relative_intensity": 3, "raman_active": true, "kinetic_energy": "Si 51%, N 49%"}, {"frequency_cm-1": 569, "symmetry": "A1 (∥ c)", "relative_intensity": 2, "raman_active": true, "kinetic_energy": "N 60%, Si 40%"}, {"frequency_cm-1": 590, "symmetry": "A2", "relative_intensity": null, "raman_active": true, "kinetic_energy": "Si 81%, N 18%"}, {"frequency_cm-1": 605, "symmetry": "B2 (∥ b)", "relative_intensity": 2, "raman_active": true, "kinetic_energy": "N 63%, Si 37%"}, {"frequency_cm-1": 635, "symmetry": "A1 (∥ c)", "relative_intensity": 0, "raman_active": true, "kinetic_energy": "Si 61%, N 39%"}, {"frequency_cm-1": 648, "symmetry": "B1 (∥ a)", "relative_intensity": 0, "raman_active": true, "kinetic_energy": "Si 96%"}, {"frequency_cm-1": 656, "symmetry": "A1 (∥ c)", "relative_intensity": 10, "raman_active": true, "kinetic_energy": "Si 86%"}, {"frequency_cm-1": 693, "symmetry": "A1 (∥ c)", "relative_intensity": 4, "raman_active": true, "kinetic_energy": "Si 79%, N 21%"}, {"frequency_cm-1": 700, "symmetry": "B2 (∥ b)", "relative_intensity": 8, "raman_active": true, "kinetic_energy": "Si 73%, N 27%"}, {"frequency_cm-1": 715, "symmetry": "A1 (∥ c)", "relative_intensity": 6, "raman_active": true, "kinetic_energy": "Si 74%, N 26%", "motion": "stretches Si–N"}, {"frequency_cm-1": 722, "symmetry": "A2", "relative_intensity": null, "raman_active": true, "kinetic_energy": "Si 59%, N 41%", "motion": "stretches Si–N"}, {"frequency_cm-1": 723, "symmetry": "B1 (∥ a)", "relative_intensity": 29, "raman_active": true, "kinetic_energy": "Si 59%, N 41%", "motion": "stretches Si–N"}, {"frequency_cm-1": 732, "symmetry": "B2 (∥ b)", "relative_intensity": 0, "raman_active": true, "kinetic_energy": "Si 71%, N 29%", "motion": "stretches Si–N"}, {"frequency_cm-1": 751, "symmetry": "B2 (∥ b)", "relative_intensity": 18, "raman_active": true, "kinetic_energy": "N 51%, Si 49%", "motion": "stretches Si–N"}, {"frequency_cm-1": 753, "symmetry": "A1 (∥ c)", "relative_intensity": 0, "raman_active": true, "kinetic_energy": "N 53%, Si 47%"}, {"frequency_cm-1": 780, "symmetry": "B1 (∥ a)", "relative_intensity": 1, "raman_active": true, "kinetic_energy": "N 80%, Si 20%", "motion": "stretches Si–N"}, {"frequency_cm-1": 809, "symmetry": "A2", "relative_intensity": null, "raman_active": true, "kinetic_energy": "N 79%, Si 21%", "motion": "stretches Si–N"}, {"frequency_cm-1": 813, "symmetry": "B1 (∥ a)", "relative_intensity": 74, "raman_active": true, "kinetic_energy": "N 70%, Si 30%", "motion": "stretches Si–N"}, {"frequency_cm-1": 813, "symmetry": "A2", "relative_intensity": null, "raman_active": true, "kinetic_energy": "N 76%, Si 24%", "motion": "stretches Si–N"}, {"frequency_cm-1": 813, "symmetry": "A1 (∥ c)", "relative_intensity": 100, "raman_active": true, "kinetic_energy": "N 75%, Si 25%", "motion": "stretches Si–N"}, {"frequency_cm-1": 831, "symmetry": "B1 (∥ a)", "relative_intensity": 56, "raman_active": true, "kinetic_energy": "N 80%, Si 20%", "motion": "stretches Si–N"}, {"frequency_cm-1": 834, "symmetry": "A2", "relative_intensity": null, "raman_active": true, "kinetic_energy": "N 77%, Si 23%", "motion": "stretches Si–N"}, {"frequency_cm-1": 868, "symmetry": "A1 (∥ c)", "relative_intensity": 2, "raman_active": true, "kinetic_energy": "N 82%, Si 18%", "motion": "stretches Si–N"}, {"frequency_cm-1": 894, "symmetry": "A2", "relative_intensity": null, "raman_active": true, "kinetic_energy": "N 87%", "motion": "stretches Si–N"}, {"frequency_cm-1": 897, "symmetry": "B1 (∥ a)", "relative_intensity": 0, "raman_active": true, "kinetic_energy": "N 91%", "motion": "stretches Si–N"}, {"frequency_cm-1": 899, "symmetry": "B2 (∥ b)", "relative_intensity": 2, "raman_active": true, "kinetic_energy": "N 84%, Si 16%", "motion": "stretches Si–N"}, {"frequency_cm-1": 903, "symmetry": "B2 (∥ b)", "relative_intensity": 94, "raman_active": true, "kinetic_energy": "N 77%, Si 23%", "motion": "stretches Si–N"}, {"frequency_cm-1": 931, "symmetry": "B2 (∥ b)", "relative_intensity": 5, "raman_active": true, "kinetic_energy": "N 82%, Si 18%", "motion": "stretches Si–N"}, {"frequency_cm-1": 938, "symmetry": "A1 (∥ c)", "relative_intensity": 5, "raman_active": true, "kinetic_energy": "N 85%, Si 15%", "motion": "stretches Si–N"}, {"frequency_cm-1": 960, "symmetry": "A1 (∥ c)", "relative_intensity": 10, "raman_active": true, "kinetic_energy": "N 85%", "motion": "stretches Si–N"}, {"frequency_cm-1": 984, "symmetry": "B2 (∥ b)", "relative_intensity": 29, "raman_active": true, "kinetic_energy": "N 79%, Si 21%", "motion": "stretches Si–N"}, {"frequency_cm-1": 998, "symmetry": "B1 (∥ a)", "relative_intensity": 15, "raman_active": true, "kinetic_energy": "N 80%, Si 20%", "motion": "stretches Si–N"}, {"frequency_cm-1": 999, "symmetry": "A2", "relative_intensity": null, "raman_active": true, "kinetic_energy": "N 81%, Si 19%", "motion": "stretches Si–N"}, {"frequency_cm-1": 1008, "symmetry": "A1 (∥ c)", "relative_intensity": 0, "raman_active": true, "kinetic_energy": "N 84%, Si 16%", "motion": "stretches Si–N"}, {"frequency_cm-1": 1051, "symmetry": "B2 (∥ b)", "relative_intensity": 38, "raman_active": true, "kinetic_energy": "N 80%, Si 19%", "motion": "stretches Si–N"}, {"frequency_cm-1": 1083, "symmetry": "A1 (∥ c)", "relative_intensity": 31, "raman_active": true, "kinetic_energy": "N 83%, Si 17%", "motion": "stretches Si–N"}, {"frequency_cm-1": 1110, "symmetry": "B2 (∥ b)", "relative_intensity": 14, "raman_active": true, "kinetic_energy": "N 85%, Si 15%", "motion": "stretches Si–N"}, {"frequency_cm-1": 1119, "symmetry": "B2 (∥ b)", "relative_intensity": 3, "raman_active": true, "kinetic_energy": "N 81%, Si 19%", "motion": "stretches Si–N"}, {"frequency_cm-1": 1143, "symmetry": "A1 (∥ c)", "relative_intensity": 0, "raman_active": true, "kinetic_energy": "N 82%, Si 18%", "motion": "stretches Si–N"}]}, "structure": {"cell": {"a": 5.696, "b": 6.81, "c": 9.323}, "sites": [["Eu", "2a", 0, 0.1123, 0], ["Eu", "2a", 0, 0.1235, 0.362], ["Si", "2a", 0, 0.5797, 0.905], ["Si", "2a", 0, 0.5978, 0.463], ["Si", "2a", 0, 0.9451, 0.6879], ["Si", "4b", 0.2482, 0.6664, 0.1826], ["N", "2a", 0, 0.4143, 0.5925], ["N", "2a", 0, 0.5749, 0.0938], ["N", "2a", 0, 0.8105, 0.8443], ["N", "2a", 0, 0.8274, 0.5257], ["N", "4b", 0.2486, 0.0867, 0.6943], ["N", "4b", 0.2496, 0.556, 0.3545]], "relaxed_in": "r²SCAN", "starting_structure": "a measured one from the Crystallography Open Database"}, "ground_state": {"method": "r²SCAN", "program": "dft", "energy_above_hull_meV_per_atom": 0, "magnetic_order": "ferromagnetic", "kind_of_order_is_decided_in_this_method": false}, "notes_on_the_results": {"notes": ["The second strongest line, at 903 cm⁻¹, is 94% as strong as the strongest, so a small error could make them change places.", "The Born charges, as means over directions and each element's atoms, are 2.58 for Eu, 3.31 for Si and −2.71 for N. A line's dipole needn't follow from the mean Born charges, since their principal values run from 2.76 to 3.95 for Si and from −3.65 to −1.95 for N.", "The lowest vibration at Γ, at 19i cm⁻¹, is too near zero to tell whether the crystal would distort.", "The remaining notes are on the crystal's structure and ground state.", "The magnetic order is undecided, since the lowest states are too close to rank with confidence."]}, "run_times": {"this_property": ["r²SCAN finite-difference Γ-point phonons with their ground state (30 atoms, 120 k-points, spin-polarised): 19 min on 16 vCPUs (AMD EPYC).", "r²SCAN single point with Berry-phase polarisation, 55 runs (30 atoms, 168 k-points, spin-polarised): 33 s to 2.4 min each on 16 vCPUs, summing to 74 min.", "HSE06 single point (30 atoms, 24 k-points, spin-polarised): 3.5 min on 16 vCPUs (AMD EPYC).", "HSE06 DFPT permittivity and Born charges with their ground state (30 atoms, 24 k-points, further k-points of its own for the field's response, spin-polarised): 14 min on 32 vCPUs (AMD EPYC).", "Together these used 33 vCPU-hours."]}}